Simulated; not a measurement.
{"formula": "Ba2MgBi2", "space_group": "Cmc2_1", "property": "self-trapping of a carrier as a small polaron", "of": {"carrier": "electron"}, "method": {"name": "r²SCAN+rVV10 supercell at one k-point, searched from several distortions in PBEsol, with the carrier's self-interaction avoided by taking its energy from an orbital of the distorted, neutral cell and its forces from a run with a twentieth of it", "program": "VASP 6.6.1, with our DFT code for the permittivities", "known_error": "In 34 cases in oxides and halides, of which only three were free holes, it agreed with measurement on whether a carrier traps itself."}, "notes": ["A starting distortion around a single atom was calculated for Ba, and for no other element.", "Only a few of the crystal's bonds and sites were distorted, so a trap elsewhere isn't ruled out.", "The values leave out spin–orbit coupling.", "The remaining notes are on the crystal's structure and ground state.", "The ground state's two gaps alone don't show whether spin–orbit coupling has inverted the bands.", "Without spin–orbit coupling, the gap in r²SCAN+rVV10 of a compound of Pb, Bi or Po can be far wider than the real one, as it is in PbTe and Bi₂Te₃.", "With spin–orbit coupling a gap in r²SCAN+rVV10 is usually too narrow, unless the bands are inverted, so it needn't be nearer the real one than the gap without."], "caution": "Some of these results are doubtful; see the notes after them.", "structure": {"cell": {"a": 4.996, "b": 18.659, "c": 8.538}, "sites": [["Ba", "4a", 0, 0.0325, 0], ["Ba", "4a", 0, 0.205, 0.3254], ["Mg", "4a", 0, 0.4076, 0.148], ["Bi", "4a", 0, 0.1686, 0.7278], ["Bi", "4a", 0, 0.4372, 0.7929]], "relaxed_in": "r²SCAN+rVV10", "starting_structure": "a calculated one from the Open Quantum Materials Database"}, "values": {"trapping_energy_eV": 0.0}, "ground_state": {"method": "r²SCAN+rVV10", "program": "our DFT code", "energy_above_hull_meV_per_atom": 0, "magnetic_order": "none"}, "notes_on_the_results": {"notes": ["The supercell has 50 atoms, and its images lie 12.9 Å apart. In that cell, at one mean-value k-point, away from Γ, VASP relaxed three starting distortions with PBEsol, in which none bound the electron, and then the likeliest of them with r²SCAN+rVV10. In r²SCAN+rVV10, at that k-point, the undistorted cell's lowest empty orbital is 56% on Ba, 36% on Bi and 8% on Mg, counting only what lies within spheres about the atoms, which would miss much of it if it is s-like.", "No self-trapped electron was found. From the likeliest starting structure it spread too far to count as localised in both functionals, even when the forces that it exerts on the atoms were artificially increased. So the trapping energy is given as 0. A large polaron, wider than the cell, isn't ruled out.", "Another form of this crystal is 3 meV per atom lower, so this one may be unstable to a distortion that this supercell can't hold."]}, "run_times": {"this_property": ["Our DFT code, r²SCAN single point, 2 runs (10 atoms): 17 s (24 k-points) and 34 s (144 k-points) on 4 vCPUs (AMD EPYC).", "Our DFT code, r²SCAN single point with band energies (10 atoms, 60 k-points, bands at 102 k-points): 25 s on 16 vCPUs (AMD EPYC).", "Our DFT code, r²SCAN single point with band energies (10 atoms, 60 k-points, bands at 11 k-points): 23 s on 4 vCPUs (AMD EPYC).", "Our DFT code, r²SCAN DFPT Γ-point phonons, permittivity and Born charges with their ground state (10 atoms, 60 k-points, 540-point k-mesh for the density and further k-points of its own for the field's response): 3.2 min on 16 vCPUs (AMD EPYC)."]}}